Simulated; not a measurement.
{"formula": "Mn2Fe4GeSi", "space_group": "R-3m", "property": "Bader charges", "method": {"name": "r²SCAN, with Bader's analysis of the density", "program": "our DFT code", "known_error": "In our tests on over 100 crystals, our DFT code's and VASP's mean charges of an element differed by 0.01 e in the median, and by about 0.3 e at most, in perchlorates, where our DFT code's match a calculation with all the electrons."}, "notes": ["Sites are numbered by element in the order of the structure's list, and are given only where an element's atoms differ by 0.05 e or more.", "A Bader charge is not an oxidation state: in a salt it's usually smaller, and in an alloy it also counts how the atoms share the space.", "Our own script averages the atoms' charges, and gives any maximum of the density on a bond between two like atoms of a non-metal or metalloid to those atoms.", "Electrons between the atoms, as in an electride, count as an atom's unless the density has a maximum there.", "The remaining notes are on the crystal's structure and ground state.", "r²SCAN puts the magnetic metals Cr, Fe and Co too low in energy beside many of their compounds, so one that has been made can seem unstable, most of all where that element is among its competing phases.", "A non-collinear magnetic order, of which none was calculated, may be lower.", "r²SCAN can give a metal moments that are too large, or that the real one lacks, and can choose the wrong order."], "caution": "The crystal's structure or ground state is in some doubt; see the notes after the results.", "structure": {"cell": {"a": 4.038, "c": 19.811}, "sites": [["Mn", "6c", 0, 0, 0.2471], ["Fe", "6c", 0, 0, 0.1254], ["Fe", "6c", 0, 0, 0.3763], ["Ge", "3a", 0, 0, 0], ["Si", "3b", 0, 0, 0.5]], "relaxed_in": "r²SCAN", "starting_structure": "a calculated one from the Materials Project"}, "values": {"mean_charges_e": {"Mn": 0.44, "Fe": -0.07, "Ge": -0.41, "Si": -0.2}, "charges_of_unlike_sites_e": {"Fe1": -0.11, "Fe2": -0.02}, "mean_basin_volumes_Å3": {"Mn": 10.4, "Fe": 11.3, "Ge": 14.3, "Si": 12.9}}, "ground_state": {"method": "r²SCAN", "program": "our DFT code", "energy_above_hull_meV_per_atom": 110, "magnetic_order": "antiferromagnetic"}, "notes_on_the_results": {"notes": ["The remaining notes are on the crystal's structure and ground state.", "In its magnetic order, a distortion strains the crystal by up to 1.2% and shifts atoms by up to 0.06 Å, which is averaged out in the structure that is given."]}, "run_times": {"this_property": ["Our DFT code, r²SCAN single point with Bader charges (16 atoms, 432 k-points, spin-polarised): 69 s on 16 vCPUs (AMD EPYC)."]}}